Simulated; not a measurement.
{"formula": "Sr7CaPt2O12", "space_group": "R32", "property": "electric field gradients and quadrupole couplings", "method": {"name": "r²SCAN", "program": "dft", "known_error": "In our tests on 74 crystals, 83 quadrupole couplings of various elements lay typically 10% from the measured ones, and within 25% four times in five, though small ones can be far off."}, "notes": ["The gradients are for atoms at rest. Vzz is the tensor's principal value of largest size. A coupling is the size of eQVzz/h, for the isotope's tabulated quadrupole moment Q (Stone, IAEA, INDC(NDS)-0833, 2021). A site's number counts its element's sites in the structure's order.", "Spin–orbit coupling is left out, which can move the gradients at and beside Pt. In our tests it moved some heavy elements' by next to nothing, and Bi's in Bi₂Se₃ by over half.", "The remaining notes are on the crystal's structure and ground state.", "In our tests on compounds of Rh, Ir, Pd, Pt or Au with oxygen or a halogen, the gap in r²SCAN was typically 30 to 50% narrower than HSE06's, which may itself be too wide."], "values": {"sites": {"Sr1": {"Vzz_1e21_V_per_m2": -17.1, "asymmetry": 0.0, "isotope": "87Sr", "quadrupole_coupling_size_MHz": 126, "highest_NQR_line_MHz": 21.0}, "Sr2": {"Vzz_1e21_V_per_m2": -7.47, "asymmetry": 0.06, "isotope": "87Sr", "quadrupole_coupling_size_MHz": 55.1, "highest_NQR_line_MHz": 9.18}, "Sr3": {"Vzz_1e21_V_per_m2": -5.51, "asymmetry": 0.74, "isotope": "87Sr", "quadrupole_coupling_size_MHz": 40.6, "highest_NQR_line_MHz": 6.46}, "Ca": {"Vzz_1e21_V_per_m2": -5.26, "asymmetry": 0.0, "isotope": "43Ca", "quadrupole_coupling_size_MHz": 5.19, "highest_NQR_line_MHz": 1.11}, "Pt": {"Vzz_1e21_V_per_m2": null}, "O1": {"Vzz_1e21_V_per_m2": 12.6, "asymmetry": 0.17, "Vzz_axis": "towards a neighbouring Pt", "isotope": "17O", "quadrupole_coupling_size_MHz": 7.83, "highest_NQR_line_MHz": 2.33}, "O2": {"Vzz_1e21_V_per_m2": 12.1, "asymmetry": 0.12, "Vzz_axis": "towards a neighbouring Pt", "isotope": "17O", "quadrupole_coupling_size_MHz": 7.5, "highest_NQR_line_MHz": 2.24}}}, "structure": {"cell": {"a": 9.743, "c": 11.711}, "sites": [["Sr", "3a", 0, 0, 0], ["Sr", "9d", 0.3672, 0, 0], ["Sr", "9e", 0.635, 0, 0.5], ["Ca", "3b", 0, 0, 0.5], ["Pt", "6c", 0, 0, 0.2536], ["O", "18f", 0.0256, 0.1838, 0.1513], ["O", "18f", 0.0254, 0.8441, 0.6425]], "relaxed_in": "r²SCAN", "starting_structure": "a guess, made by putting other elements into another crystal's structure, and relaxing or resizing it with learned potentials"}, "ground_state": {"method": "r²SCAN", "program": "dft", "energy_above_hull_meV_per_atom": 2, "magnetic_order": "none"}, "notes_on_the_results": {"notes": ["In 10²¹ V/m², Vzz comes out as +1.97 (asymmetry 0.00) at Pt. That isn't given as a value, since it's what is left of large parts that cancel, on which our codes have disagreed.", "By Löwdin's projections, O1's p orbital along the axis of Vzz holds 1.46 electrons, and the two across it 1.75 each on average; O2's p orbital along the axis of Vzz holds 1.46 electrons, and the two across it 1.75 each on average. These counts move charge from anions to cations, so they compare only between sites with like neighbours, and to about 0.03 electron. In our tests such counts followed large changes of a gradient, but not always those of about 10%."]}, "run_times": {"this_property": ["r²SCAN single point with electric field gradients (22 atoms, 128 k-points): 26 s on 4 vCPUs (AMD EPYC).", "r²SCAN single point (22 atoms, 128 k-points): 42 s on 4 vCPUs (AMD EPYC).", "Together these used 4.5 vCPU-minutes."]}}